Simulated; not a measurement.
{"formula": "BaSrAuSb", "space_group": "F-43m", "property": "Mössbauer parameters", "of": {"nucleus": "197Au"}, "method": {"name": "r²SCAN+rVV10", "program": "dft", "known_error": "In our tests on ten salts, and no alloy, its splittings missed the measured ones by 0.4 mm/s on average, and by as much where they were small."}, "notes": ["The parameters are for atoms at rest. They are calculated with harder PAW data than usual. Velocities are for the γ ray of 77.3 keV.", "The line was fitted to shifts from −1.47 to +2.45 mm/s, so one outside that range may be further off.", "The values leave out spin–orbit coupling.", "The remaining notes are on the crystal's structure and ground state.", "Without spin–orbit coupling, a narrow gap in r²SCAN+rVV10 of a compound of Sb, Te, Hg or Tl can be too wide as well as too narrow."], "values": {"sites": {"Au": {"isomer_shift_mm_per_s": null, "quadrupole_splitting_mm_per_s": 0}}}, "structure": {"cell": {"a": 8.028}, "sites": [["Ba", "4a", 0, 0, 0], ["Sr", "4b", 0.5, 0.5, 0.5], ["Au", "4c", 0.25, 0.25, 0.25], ["Sb", "4d", 0.75, 0.75, 0.75]], "relaxed_in": "r²SCAN+rVV10", "starting_structure": "a calculated one from the Alexandria database"}, "ground_state": {"method": "r²SCAN+rVV10", "program": "dft", "energy_above_hull_meV_per_atom": 29, "magnetic_order": "none"}, "notes_on_the_results": {"notes": ["At Au the isomer shift comes out as +7.83 mm/s.", "By Löwdin's projections, Au's d orbitals hold 9.77 electrons. These counts move charge from anions to cations, so they compare only between sites with like neighbours, and to about 0.03 electron.", "The isomer shift is against a source in Pt, from the density at the nucleus by a straight line that is fitted to the measured shifts of 12 sites. It misses those by nearly a fifth of their range, so the shift isn't given as a value."]}, "run_times": {"this_property": ["r²SCAN+rVV10 single point with electric field gradients (4 atoms, 7×7×7 k-mesh, 800 eV cutoff): 24 s on 4 vCPUs (AMD EPYC).", "r²SCAN+rVV10 single point (4 atoms, 7×7×7 k-mesh): 8 s on 4 vCPUs (AMD EPYC).", "Together these used 2.1 vCPU-minutes."]}}